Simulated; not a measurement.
{"formula": "ThS", "space_group": "Fm-3m", "property": "relaxed structure and ground state", "method": {"name": "PBEsol", "program": "dft", "in_general": "The crystal is relaxed with density functional theory in a plane-wave PAW code, using PBEsol, a GGA functional, with spin. DFT starts from a learned potential's guess (PET-MAD or PET-OMat) where that lies near the starting structure, and from the starting structure too where the guess goes far. A few collinear magnetic orders are tried wherever a moment survives, and the relaxation keeps the starting symmetry unless such an order lowers it. All this is at 0 K, for perfectly ordered crystals, without zero-point energy, spin–orbit coupling, a Hubbard U or long-range dispersion forces."}, "notes": ["Thorium has no stable isotope, so this crystal is radioactive."], "structure": {"cell": {"a": 5.654}, "sites": [["Th", "4a", 0, 0, 0], ["S", "4b", 0.5, 0.5, 0.5]], "relaxed_in": "PBEsol", "starting_structure": "a measured one from the Crystallography Open Database", "before_relaxation": {"space_group": "Fm-3m", "cell": {"a": 5.671}, "sites": [["Th", "4a", 0, 0, 0], ["S", "4b", 0.5, 0.5, 0.5]]}}, "values": {"volume_Å3_per_atom": 22.59, "density_g_per_cm3": 9.71, "formation_energy_eV_per_atom": -1.956, "band_gap_eV": 0.0, "magnetic_order": "none"}, "measured": ["Measured at an unlisted temperature: a = 5.671 Å (Lovell et al., Journal of Nuclear Materials 39, 303, 1971; COD 1538652). The relaxed volume is 0.9% smaller."], "notes_on_the_results": {"notes": ["Relaxed ThS: space group Fm-3m, 2 atoms in the primitive cell, 22.59 Å³ per atom, 9.71 g/cm³", "Neighbours: Th has 6 S at 2.83 Å and 12 Th at 4.00 Å [ThS₆ octahedron]. S has 6 Th at 2.83 Å.", "Formation energy: −1.956 eV per atom, from fcc Th (space group Fm-3m) and orthorhombic S₈ (space group Fddd).", "Magnetism: no moments. No lower state came from starting with parallel or opposed spins. The first, coarse run had moments, which died in the relaxation.", "Band gap (PBEsol): none, so it is a metal. The density of states at the Fermi level, averaged over about 0.1 eV, is 0.63 per eV per atom."]}, "run_times": {"this_calculation": ["PBEsol single point, 8 runs: from 4 s (2 atoms, 6×6×6 k-mesh, spin-polarised) to 10 s (4 atoms, 864 k-points, spin-polarised, light settings) on 4 vCPUs (Intel Xeon), summing to 49 s.", "PBEsol relaxation, 3 runs (2 atoms): from 7 s to 8 s (both of those: 12×12×12 k-mesh, spin-polarised, 5 steps) on 4 vCPUs (Intel Xeon), summing to 22 s.", "PBEsol single point with band energies (2 atoms, 1,024 k-points, bands at 177 k-points): 4 s on 4 vCPUs (Intel Xeon).", "Together these used 5.0 vCPU-minutes."]}}